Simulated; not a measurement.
{"material": "amorphous Ta₀.₆Al₀.₄O₂.₁ on 4H-SiC", "family": "amorphous insulators on GaN and silicon carbide", "design": {"channel": "4H-SiC", "host": "Ta", "guest": "Al", "share": 0.4, "nitrogen": 0}, "what": "one periodic stack of amorphous Ta₀.₆Al₀.₄O₂.₁ and 4H-SiC(0001), with two interfaces", "formula": "Al12Ta18C120H24O75Si120", "method": "Quenched from the melt with the learned potential PET-MAD, and partly relaxed in r²SCAN with the channel's inner planes held. The barriers use this stack's line-up, HSE06 edges for the channel, and dielectric-dependent PBE0 edges for the vibrating glass. The channel is two mirrored halves, whose backs are capped with hydrogen and face each other across a gap.", "check_against_measurements": {"summary": "Barriers for holes were compared with 18 photoemission values from three groups, mostly of simple oxides on GaN. A change of insulator within one group's values was 0.63 eV off, against 1.03 eV for predicting no change, but among the metal oxides alone it was hardly better than predicting no change. Barriers for electrons failed the same check (1.6 eV off, no better than no change), and oxynitrides, the interface's own dipole and the other properties are unchecked.", "properties": {"barrier for holes": {"bar": "missed, with an error in a change of 0.63 eV, where 0.5 was allowed and predicting no change gives 1.03", "least_change_taken_as_resolved": "0.65 eV"}}, "failed": {"barrier for electrons": "an error in a change of 1.63 eV, against a bar of 0.50 and 1.60 for predicting no change"}}, "caveats": ["The hybrid's gaps of these glasses can miss those of real films by about 2 eV either way. Silica's is 9.9 eV against a measured 8.9 (Afanas'ev and Stesmans, 2000), and MgO's barriers on GaN are 2.3 eV for holes and 0.1 for electrons, against a measured 1.2 and 2.8 (Supardan and colleagues, 2019)."], "caution": "Some of these results are doubtful; see the notes after them.", "quench_ps": 13.8, "barriers_ev": {"electrons": 0.916, "holes": 2.314}, "r2scan_gap_at_one_k_point_ev": 2.271, "largest_force_left_ev_angstrom": 0.09, "structure_from_learned_potential": {"lattice_angstrom": [[9.228, 5.328, 0.0], [-9.228, 5.328, 0.0], [0.0, 0.0, 44.682]], "sites_fractional": [["Si", 0.0019, 0.5051, 0.6125], ["Si", 0.1714, 0.8439, 0.6152], ["Si", 0.9977, 0.0072, 0.6141], ["Si", 0.1647, 0.3363, 0.614], ["Si", 0.3315, 0.669, 0.6126], ["Si", 0.334, 0.1713, 0.613], ["Si", 0.4999, 0.5043, 0.6127], ["Si", 0.6632, 0.8337, 0.6128], ["Si", 0.4981, 0.0052, 0.6141], ["Si", 0.6686, 0.3389, 0.6121], ["Si", 0.8322, 0.6714, 0.6136], ["Si", 0.8328, 0.1725, 0.6136], ["C", 0.1668, 0.6732, 0.5996], ["C", 0.3339, 0.0049, 0.5983], ["C", 0.1654, 0.1709, 0.5997], ["C", 0.3316, 0.5013, 0.5994], ["C", 0.4986, 0.8366, 0.5999], ["C", 0.5013, 0.3385, 0.5993], ["C", 0.6668, 0.6698, 0.5985], ["C", 0.83, 0.0034, 0.5999], ["C", 0.6669, 0.1702, 0.5994], ["C", 0.8357, 0.5069, 0.5992], ["C", 0.0, 0.839, 0.6012], ["C", 0.9998, 0.3367, 0.5989], ["Si", 0.1668, 0.6683, 0.5572], ["Si", 0.3333, 0.0005, 0.557], ["Si", 0.1662, 0.1672, 0.5573], ["Si", 0.3326, 0.4997, 0.557], ["Si", 0.4995, 0.834, 0.5573], ["Si", 0.5001, 0.334, 0.557], ["Si", 0.6668, 0.6671, 0.5567], ["Si", 0.8327, 0.0006, 0.5573], ["Si", 0.6665, 0.167, 0.5571], ["Si", 0.8339, 0.5015, 0.5569], ["Si", 0.0003, 0.8346, 0.5578], ["Si", 1.0, 0.3336, 0.5569], ["C", 0.1667, 0.5, 0.543], ["C", 0.3333, 0.8333, 0.543], ["C", 0.1667, 1.0, 0.543], ["C", 0.3333, 0.3333, 0.543], ["C", 0.5, 0.6667, 0.543], ["C", 0.5, 0.1667, 0.543], ["C", 0.6667, 0.5, 0.543], ["C", 0.8333, 0.8333, 0.543], ["C", 0.6667, 1.0, 0.543], ["C", 0.8333, 0.3333, 0.543], ["C", 0.0, 0.6667, 0.543], ["C", 0.0, 0.1667, 0.543], ["Si", 0.1667, 0.5, 0.5006], ["Si", 0.3333, 0.8333, 0.5006], ["Si", 0.1667, 1.0, 0.5006], ["Si", 0.3333, 0.3333, 0.5006], ["Si", 0.5, 0.6667, 0.5006], ["Si", 0.5, 0.1667, 0.5006], ["Si", 0.6667, 0.5, 0.5006], ["Si", 0.8333, 0.8333, 0.5006], ["Si", 0.6667, 1.0, 0.5006], ["Si", 0.8333, 0.3333, 0.5006], ["Si", 0.0, 0.6667, 0.5006], ["Si", 0.0, 0.1667, 0.5006], ["C", 0.1667, 0.6667, 0.4865], ["C", 0.3333, 0.0, 0.4865], ["C", 0.1667, 0.1667, 0.4865], ["C", 0.3333, 0.5, 0.4865], ["C", 0.5, 0.8333, 0.4865], ["C", 0.5, 0.3333, 0.4865], ["C", 0.6667, 0.6667, 0.4865], ["C", 0.8333, 0.0, 0.4865], ["C", 0.6667, 0.1667, 0.4865], ["C", 0.8333, 0.5, 0.4865], ["C", 0.0, 0.8333, 0.4865], ["C", 0.0, 0.3333, 0.4865], ["Si", 0.1667, 0.6667, 0.4443], ["Si", 0.3333, 0.0, 0.4443], ["Si", 0.1667, 0.1667, 0.4443], ["Si", 0.3333, 0.5, 0.4443], ["Si", 0.5, 0.8333, 0.4443], ["Si", 0.5, 0.3333, 0.4443], ["Si", 0.6667, 0.6667, 0.4443], ["Si", 0.8333, 0.0, 0.4443], ["Si", 0.6667, 0.1667, 0.4443], ["Si", 0.8333, 0.5, 0.4443], ["Si", 0.0, 0.8333, 0.4443], ["Si", 0.0, 0.3333, 0.4443], ["C", 1.0, 0.5, 0.4303], ["C", 0.1667, 0.8333, 0.4303], ["C", 0.0, 0.0, 0.4303], ["C", 0.1667, 0.3333, 0.4303], ["C", 0.3333, 0.6667, 0.4303], ["C", 0.3333, 0.1667, 0.4303], ["C", 0.5, 0.5, 0.4303], ["C", 0.6667, 0.8333, 0.4303], ["C", 0.5, 1.0, 0.4303], ["C", 0.6667, 0.3333, 0.4303], ["C", 0.8333, 0.6667, 0.4303], ["C", 0.8333, 0.1667, 0.4303], ["Si", 1.0, 0.5, 0.3879], ["Si", 0.1667, 0.8333, 0.3879], ["Si", 0.0, 0.0, 0.3879], ["Si", 0.1667, 0.3333, 0.3879], ["Si", 0.3333, 0.6667, 0.3879], ["Si", 0.3333, 0.1667, 0.3879], ["Si", 0.5, 0.5, 0.3879], ["Si", 0.6667, 0.8333, 0.3879], ["Si", 0.5, 1.0, 0.3879], ["Si", 0.6667, 0.3333, 0.3879], ["Si", 0.8333, 0.6667, 0.3879], ["Si", 0.8333, 0.1667, 0.3879], ["C", 0.1667, 0.6667, 0.3738], ["C", 0.3333, 0.0, 0.3738], ["C", 0.1667, 0.1667, 0.3738], ["C", 0.3333, 0.5, 0.3738], ["C", 0.5, 0.8333, 0.3738], ["C", 0.5, 0.3333, 0.3738], ["C", 0.6667, 0.6667, 0.3738], ["C", 0.8333, 0.0, 0.3738], ["C", 0.6667, 0.1667, 0.3738], ["C", 0.8333, 0.5, 0.3738], ["C", 0.0, 0.8333, 0.3738], ["C", 0.0, 0.3333, 0.3738], ["H", 0.1667, 0.6667, 0.3499], ["H", 0.3333, 0.0, 0.3499], ["H", 0.1667, 0.1667, 0.3499], ["H", 0.3333, 0.5, 0.3499], ["H", 0.5, 0.8333, 0.3499], ["H", 0.5, 0.3333, 0.3499], ["H", 0.6667, 0.6667, 0.3499], ["H", 0.8333, 0.0, 0.3499], ["H", 0.6667, 0.1667, 0.3499], ["H", 0.8333, 0.5, 0.3499], ["H", 0.0, 0.8333, 0.3499], ["H", 0.0, 0.3333, 0.3499], ["Si", 0.9983, 0.5014, 0.0012], ["Si", 0.1643, 0.8351, 0.0011], ["Si", 0.9986, 0.9967, 0.0003], ["Si", 0.1668, 0.3349, 0.0073], ["Si", 0.3304, 0.6739, 0.9986], ["Si", 0.3379, 0.1722, 0.0004], ["Si", 0.5035, 0.5031, 0.9994], ["Si", 0.6711, 0.8372, 0.997], ["Si", 0.4974, 0.0066, 0.9962], ["Si", 0.6675, 0.3358, 0.9992], ["Si", 0.8294, 0.6646, 0.0], ["Si", 0.8364, 0.1618, 0.9971], ["C", 0.1652, 0.6683, 0.0148], ["C", 0.3326, 0.0018, 0.0139], ["C", 0.1662, 0.1671, 0.0138], ["C", 0.3336, 0.5047, 0.0124], ["C", 0.5009, 0.8379, 0.011], ["C", 0.5016, 0.3365, 0.015], ["C", 0.6657, 0.6705, 0.0143], ["C", 0.8351, 0.0003, 0.0142], ["C", 0.6693, 0.1669, 0.0115], ["C", 0.8336, 0.4999, 0.0148], ["C", 0.9983, 0.8328, 0.0146], ["C", 0.9983, 0.3329, 0.0135], ["Si", 0.1665, 0.6676, 0.0566], ["Si", 0.3342, 0.0004, 0.056], ["Si", 0.1664, 0.1661, 0.057], ["Si", 0.3344, 0.5018, 0.0565], ["Si", 0.5006, 0.835, 0.0548], ["Si", 0.5012, 0.3341, 0.0564], ["Si", 0.6669, 0.6678, 0.0559], ["Si", 0.8327, 0.9992, 0.0559], ["Si", 0.6667, 0.1658, 0.0549], ["Si", 0.8329, 0.5, 0.0565], ["Si", 0.999, 0.8328, 0.0565], ["Si", 0.9985, 0.3326, 0.0568], ["C", 0.1667, 0.5, 0.0703], ["C", 0.3333, 0.8333, 0.0703], ["C", 0.1667, 1.0, 0.0703], ["C", 0.3333, 0.3333, 0.0703], ["C", 0.5, 0.6667, 0.0703], ["C", 0.5, 0.1667, 0.0703], ["C", 0.6667, 0.5, 0.0703], ["C", 0.8333, 0.8333, 0.0703], ["C", 0.6667, 1.0, 0.0703], ["C", 0.8333, 0.3333, 0.0703], ["C", 0.0, 0.6667, 0.0703], ["C", 0.0, 0.1667, 0.0703], ["Si", 0.1667, 0.5, 0.1127], ["Si", 0.3333, 0.8333, 0.1127], ["Si", 0.1667, 1.0, 0.1127], ["Si", 0.3333, 0.3333, 0.1127], ["Si", 0.5, 0.6667, 0.1127], ["Si", 0.5, 0.1667, 0.1127], ["Si", 0.6667, 0.5, 0.1127], ["Si", 0.8333, 0.8333, 0.1127], ["Si", 0.6667, 1.0, 0.1127], ["Si", 0.8333, 0.3333, 0.1127], ["Si", 0.0, 0.6667, 0.1127], ["Si", 0.0, 0.1667, 0.1127], ["C", 0.1667, 0.6667, 0.1268], ["C", 0.3333, 0.0, 0.1268], ["C", 0.1667, 0.1667, 0.1268], ["C", 0.3333, 0.5, 0.1268], ["C", 0.5, 0.8333, 0.1268], ["C", 0.5, 0.3333, 0.1268], ["C", 0.6667, 0.6667, 0.1268], ["C", 0.8333, 0.0, 0.1268], ["C", 0.6667, 0.1667, 0.1268], ["C", 0.8333, 0.5, 0.1268], ["C", 0.0, 0.8333, 0.1268], ["C", 0.0, 0.3333, 0.1268], ["Si", 0.1667, 0.6667, 0.1691], ["Si", 0.3333, 0.0, 0.1691], ["Si", 0.1667, 0.1667, 0.1691], ["Si", 0.3333, 0.5, 0.1691], ["Si", 0.5, 0.8333, 0.1691], ["Si", 0.5, 0.3333, 0.1691], ["Si", 0.6667, 0.6667, 0.1691], ["Si", 0.8333, 0.0, 0.1691], ["Si", 0.6667, 0.1667, 0.1691], ["Si", 0.8333, 0.5, 0.1691], ["Si", 0.0, 0.8333, 0.1691], ["Si", 0.0, 0.3333, 0.1691], ["C", 1.0, 0.5, 0.183], ["C", 0.1667, 0.8333, 0.183], ["C", 0.0, 0.0, 0.183], ["C", 0.1667, 0.3333, 0.183], ["C", 0.3333, 0.6667, 0.183], ["C", 0.3333, 0.1667, 0.183], ["C", 0.5, 0.5, 0.183], ["C", 0.6667, 0.8333, 0.183], ["C", 0.5, 1.0, 0.183], ["C", 0.6667, 0.3333, 0.183], ["C", 0.8333, 0.6667, 0.183], ["C", 0.8333, 0.1667, 0.183], ["Si", 1.0, 0.5, 0.2254], ["Si", 0.1667, 0.8333, 0.2254], ["Si", 0.0, 0.0, 0.2254], ["Si", 0.1667, 0.3333, 0.2254], ["Si", 0.3333, 0.6667, 0.2254], ["Si", 0.3333, 0.1667, 0.2254], ["Si", 0.5, 0.5, 0.2254], ["Si", 0.6667, 0.8333, 0.2254], ["Si", 0.5, 1.0, 0.2254], ["Si", 0.6667, 0.3333, 0.2254], ["Si", 0.8333, 0.6667, 0.2254], ["Si", 0.8333, 0.1667, 0.2254], ["C", 0.1667, 0.6667, 0.2395], ["C", 0.3333, 0.0, 0.2395], ["C", 0.1667, 0.1667, 0.2395], ["C", 0.3333, 0.5, 0.2395], ["C", 0.5, 0.8333, 0.2395], ["C", 0.5, 0.3333, 0.2395], ["C", 0.6667, 0.6667, 0.2395], ["C", 0.8333, 0.0, 0.2395], ["C", 0.6667, 0.1667, 0.2395], ["C", 0.8333, 0.5, 0.2395], ["C", 0.0, 0.8333, 0.2395], ["C", 0.0, 0.3333, 0.2395], ["H", 0.1667, 0.6667, 0.2635], ["H", 0.3333, 0.0, 0.2635], ["H", 0.1667, 0.1667, 0.2635], ["H", 0.3333, 0.5, 0.2635], ["H", 0.5, 0.8333, 0.2635], ["H", 0.5, 0.3333, 0.2635], ["H", 0.6667, 0.6667, 0.2635], ["H", 0.8333, 0.0, 0.2635], ["H", 0.6667, 0.1667, 0.2635], ["H", 0.8333, 0.5, 0.2635], ["H", 0.0, 0.8333, 0.2635], ["H", 0.0, 0.3333, 0.2635], ["O", 0.3431, 0.8209, 0.7876], ["O", 0.5106, 0.5071, 0.9638], ["O", 0.5423, 0.5278, 0.8365], ["Ta", 0.6624, 0.6681, 0.6734], ["O", 0.1568, 0.6655, 0.6998], ["O", 0.2673, 0.8126, 0.8628], ["O", 0.3091, 0.3133, 0.7454], ["O", 0.3372, 0.1761, 0.9649], ["O", 0.3154, 0.6493, 0.6492], ["O", 0.5589, 0.5209, 0.707], ["O", 0.8711, 0.4084, 0.9079], ["Ta", 0.8944, 0.2848, 0.8828], ["O", 0.6707, 0.2179, 0.7011], ["O", 0.9774, 0.6068, 0.8635], ["Ta", 0.4183, 0.1224, 0.93], ["O", 0.0105, 0.7117, 0.9188], ["Al", 0.5292, 0.1395, 0.7291], ["Al", 0.2641, 0.1374, 0.8429], ["O", 0.3643, 0.0511, 0.8296], ["O", 0.0023, 0.3467, 0.6946], ["O", 0.0939, 0.0782, 0.7643], ["O", 0.2971, 0.5108, 0.7064], ["Al", 0.4287, 0.9777, 0.8607], ["O", 0.9206, 0.9189, 0.9126], ["Ta", 0.1773, 0.5288, 0.6778], ["Ta", 0.9038, 0.9758, 0.8712], ["O", 0.0464, 0.5673, 0.7565], ["O", 0.3658, 0.0749, 0.7603], ["O", 0.5751, 0.7797, 0.8069], ["Ta", 0.1363, 0.6523, 0.9396], ["O", 0.0076, 0.499, 0.9641], ["O", 0.5624, 0.9321, 0.8489], ["Ta", 0.6882, 0.9906, 0.814], ["O", 0.3324, 0.6206, 0.8396], ["O", 0.6194, 0.3072, 0.7495], ["Ta", 0.1693, 0.6145, 0.8596], ["O", 0.2397, 0.2396, 0.8145], ["O", 0.8469, 0.0681, 0.7085], ["Ta", 0.176, 0.2684, 0.7793], ["O", 0.7131, 0.571, 0.9106], ["Al", 0.0979, 0.4938, 0.7858], ["O", 0.5624, 0.9923, 0.7329], ["Ta", 0.4346, 0.5204, 0.7354], ["O", 0.8077, 0.2911, 0.8478], ["O", 0.6013, 0.0864, 0.7976], ["O", 0.7803, 0.4806, 0.8028], ["Al", 0.3455, 0.0263, 0.6658], ["O", 0.3695, 0.0808, 0.7045], ["O", 0.1903, 0.868, 0.6512], ["O", 0.7646, 0.9758, 0.7723], ["O", 0.3374, 0.1697, 0.6489], ["O", 0.2258, 0.0082, 0.9189], ["Al", 0.8631, 0.5672, 0.8956], ["O", 0.8697, 0.5153, 0.6996], ["O", 0.8618, 0.0724, 0.8374], ["Ta", 0.006, 0.6557, 0.7263], ["O", 0.9855, 0.0291, 0.6505], ["O", 0.6642, 0.3489, 0.9635], ["O", 0.7462, 0.804, 0.8588], ["O", 0.1945, 0.6123, 0.904], ["Ta", 0.5438, 0.4381, 0.8805], ["Al", 0.856, 0.4722, 0.8366], ["Ta", 0.53, 0.6784, 0.8502], ["O", 0.6923, 0.3505, 0.6483], ["O", 0.8563, 0.0986, 0.8993], ["O", 0.0004, 0.9867, 0.9634], ["O", 0.5047, 0.3244, 0.9181], ["O", 0.4896, 0.0117, 0.6501], ["O", 0.4804, 0.0257, 0.96], ["Al", 0.4167, 0.7117, 0.7835], ["O", 0.697, 0.8606, 0.9612], ["Al", 0.0516, 0.8883, 0.9346], ["Al", 0.8508, 0.9985, 0.942], ["O", 0.0542, 0.5336, 0.8204], ["O", 0.7153, 0.7945, 0.7066], ["Ta", 0.6905, 0.9262, 0.7341], ["O", 0.8642, 0.1531, 0.9616], ["O", 0.8161, 0.6727, 0.6513], ["O", 0.3821, 0.2709, 0.8667], ["O", 0.0847, 0.0224, 0.8568], ["Al", 0.4067, 0.0034, 0.7934], ["Ta", 0.6943, 0.4829, 0.768], ["O", 0.5425, 0.5191, 0.7716], ["O", 0.1514, 0.3373, 0.6514], ["Ta", 0.2131, 0.0638, 0.733], ["O", 0.507, 0.725, 0.747], ["O", 0.0233, 0.3034, 0.7819], ["O", 0.0063, 0.4985, 0.6493], ["O", 0.4906, 0.5881, 0.888], ["O", 0.0963, 0.8664, 0.7267], ["O", 0.8434, 0.1891, 0.651], ["O", 0.2798, 0.5219, 0.7771], ["O", 0.3035, 0.6805, 0.9625], ["O", 0.0822, 0.3928, 0.8712], ["Ta", 0.8149, 0.3403, 0.6776], ["Ta", 0.9986, 0.1624, 0.6806], ["O", 0.1487, 0.8237, 0.9641], ["O", 0.6554, 0.8133, 0.6496], ["O", 0.7156, 0.46, 0.8632], ["O", 0.1357, 0.1399, 0.7029], ["O", 0.5092, 0.5207, 0.6494], ["Al", 0.6542, 0.497, 0.9464], ["O", 0.8368, 0.6418, 0.7466], ["O", 0.8159, 0.6487, 0.9645], ["O", 0.4835, 0.0732, 0.8942]]}, "structure_after_r2scan": {"lattice_angstrom": [[9.228, 5.328, 0.0], [-9.228, 5.328, 0.0], [0.0, 0.0, 44.682]], "sites_fractional": [["Si", 0.0015, 0.5008, 0.6127], ["Si", 0.1709, 0.8399, 0.6151], ["Si", 0.9975, 0.0027, 0.6138], ["Si", 0.1645, 0.3318, 0.6138], ["Si", 0.3311, 0.6652, 0.6127], ["Si", 0.3339, 0.1677, 0.6132], ["Si", 0.4996, 0.5009, 0.6127], ["Si", 0.6635, 0.8304, 0.613], ["Si", 0.4983, 0.0015, 0.6139], ["Si", 0.6683, 0.3348, 0.6122], ["Si", 0.8326, 0.6677, 0.6133], ["Si", 0.8325, 0.1679, 0.6134], ["C", 0.1664, 0.6696, 0.5999], ["C", 0.3338, 0.0018, 0.5983], ["C", 0.1656, 0.1672, 0.5998], ["C", 0.3316, 0.4983, 0.5995], ["C", 0.4985, 0.8331, 0.6001], ["C", 0.5011, 0.3353, 0.5995], ["C", 0.6668, 0.6667, 0.5985], ["C", 0.83, 0.9997, 0.5998], ["C", 0.6668, 0.1669, 0.5994], ["C", 0.8354, 0.503, 0.5994], ["C", 0.0, 0.8355, 0.6011], ["C", 0.9996, 0.3332, 0.599], ["Si", 0.1666, 0.6676, 0.5573], ["Si", 0.3333, 0.0, 0.557], ["Si", 0.1663, 0.1666, 0.5573], ["Si", 0.3326, 0.4991, 0.5571], ["Si", 0.4995, 0.8333, 0.5573], ["Si", 0.5002, 0.3335, 0.5571], ["Si", 0.6668, 0.6666, 0.5567], ["Si", 0.8325, 0.9999, 0.5572], ["Si", 0.6665, 0.1663, 0.5571], ["Si", 0.8339, 0.5009, 0.557], ["Si", 0.0003, 0.8339, 0.5577], ["Si", 0.9999, 0.3331, 0.557], ["C", 0.1667, 0.5, 0.543], ["C", 0.3333, 0.8333, 0.543], ["C", 0.1667, 1.0, 0.543], ["C", 0.3333, 0.3333, 0.543], ["C", 0.5, 0.6667, 0.543], ["C", 0.5, 0.1667, 0.543], ["C", 0.6667, 0.5, 0.543], ["C", 0.8333, 0.8333, 0.543], ["C", 0.6667, 1.0, 0.543], ["C", 0.8333, 0.3333, 0.543], ["C", 0.0, 0.6667, 0.543], ["C", 0.0, 0.1667, 0.543], ["Si", 0.1667, 0.5, 0.5006], ["Si", 0.3333, 0.8333, 0.5006], ["Si", 0.1667, 1.0, 0.5006], ["Si", 0.3333, 0.3333, 0.5006], ["Si", 0.5, 0.6667, 0.5006], ["Si", 0.5, 0.1667, 0.5006], ["Si", 0.6667, 0.5, 0.5006], ["Si", 0.8333, 0.8333, 0.5006], ["Si", 0.6667, 1.0, 0.5006], ["Si", 0.8333, 0.3333, 0.5006], ["Si", 0.0, 0.6667, 0.5006], ["Si", 0.0, 0.1667, 0.5006], ["C", 0.1667, 0.6667, 0.4865], ["C", 0.3333, 0.0, 0.4865], ["C", 0.1667, 0.1667, 0.4865], ["C", 0.3333, 0.5, 0.4865], ["C", 0.5, 0.8333, 0.4865], ["C", 0.5, 0.3333, 0.4865], ["C", 0.6667, 0.6667, 0.4865], ["C", 0.8333, 0.0, 0.4865], ["C", 0.6667, 0.1667, 0.4865], ["C", 0.8333, 0.5, 0.4865], ["C", 0.0, 0.8333, 0.4865], ["C", 0.0, 0.3333, 0.4865], ["Si", 0.1667, 0.6667, 0.4443], ["Si", 0.3333, 0.0, 0.4443], ["Si", 0.1667, 0.1667, 0.4443], ["Si", 0.3333, 0.5, 0.4443], ["Si", 0.5, 0.8333, 0.4443], ["Si", 0.5, 0.3333, 0.4443], ["Si", 0.6667, 0.6667, 0.4443], ["Si", 0.8333, 0.0, 0.4443], ["Si", 0.6667, 0.1667, 0.4443], ["Si", 0.8333, 0.5, 0.4443], ["Si", 0.0, 0.8333, 0.4443], ["Si", 0.0, 0.3333, 0.4443], ["C", 1.0, 0.5, 0.4303], ["C", 0.1667, 0.8333, 0.4303], ["C", 0.0, 0.0, 0.4303], ["C", 0.1667, 0.3333, 0.4303], ["C", 0.3333, 0.6667, 0.4303], ["C", 0.3333, 0.1667, 0.4303], ["C", 0.5, 0.5, 0.4303], ["C", 0.6667, 0.8333, 0.4303], ["C", 0.5, 1.0, 0.4303], ["C", 0.6667, 0.3333, 0.4303], ["C", 0.8333, 0.6667, 0.4303], ["C", 0.8333, 0.1667, 0.4303], ["Si", 1.0, 0.5, 0.3879], ["Si", 0.1667, 0.8333, 0.3879], ["Si", 0.0, 0.0, 0.3879], ["Si", 0.1667, 0.3333, 0.3879], ["Si", 0.3333, 0.6667, 0.3879], ["Si", 0.3333, 0.1667, 0.3879], ["Si", 0.5, 0.5, 0.3879], ["Si", 0.6667, 0.8333, 0.3879], ["Si", 0.5, 1.0, 0.3879], ["Si", 0.6667, 0.3333, 0.3879], ["Si", 0.8333, 0.6667, 0.3879], ["Si", 0.8333, 0.1667, 0.3879], ["C", 0.1667, 0.6667, 0.3738], ["C", 0.3333, 0.0, 0.3738], ["C", 0.1667, 0.1667, 0.3738], ["C", 0.3333, 0.5, 0.3738], ["C", 0.5, 0.8333, 0.3738], ["C", 0.5, 0.3333, 0.3738], ["C", 0.6667, 0.6667, 0.3738], ["C", 0.8333, 0.0, 0.3738], ["C", 0.6667, 0.1667, 0.3738], ["C", 0.8333, 0.5, 0.3738], ["C", 0.0, 0.8333, 0.3738], ["C", 0.0, 0.3333, 0.3738], ["H", 0.1667, 0.6667, 0.3499], ["H", 0.3333, 0.0, 0.3499], ["H", 0.1667, 0.1667, 0.3499], ["H", 0.3333, 0.5, 0.3499], ["H", 0.5, 0.8333, 0.3499], ["H", 0.5, 0.3333, 0.3499], ["H", 0.6667, 0.6667, 0.3499], ["H", 0.8333, 0.0, 0.3499], ["H", 0.6667, 0.1667, 0.3499], ["H", 0.8333, 0.5, 0.3499], ["H", 0.0, 0.8333, 0.3499], ["H", 0.0, 0.3333, 0.3499], ["Si", 0.9991, 0.4966, 0.0015], ["Si", 0.1632, 0.8281, 0.0015], ["Si", 0.9975, 0.9944, 0.0001], ["Si", 0.1663, 0.332, 0.007], ["Si", 0.3315, 0.6697, 0.999], ["Si", 0.3352, 0.1665, 0.0001], ["Si", 0.504, 0.4999, 0.9993], ["Si", 0.6695, 0.8345, 0.9975], ["Si", 0.4956, 0.0016, 0.9967], ["Si", 0.6689, 0.3356, 0.9992], ["Si", 0.8345, 0.6681, 0.0007], ["Si", 0.8361, 0.1585, 0.9972], ["C", 0.1658, 0.6636, 0.0151], ["C", 0.331, 0.9973, 0.014], ["C", 0.1655, 0.1645, 0.0136], ["C", 0.3346, 0.5015, 0.0124], ["C", 0.5005, 0.8349, 0.0115], ["C", 0.5003, 0.3324, 0.0145], ["C", 0.6669, 0.6678, 0.0141], ["C", 0.834, 0.9971, 0.0144], ["C", 0.6686, 0.1653, 0.0111], ["C", 0.8355, 0.5006, 0.0145], ["C", 0.0006, 0.8326, 0.015], ["C", 0.9976, 0.3291, 0.0141], ["Si", 0.1666, 0.6667, 0.0567], ["Si", 0.3336, 0.9995, 0.056], ["Si", 0.1661, 0.1656, 0.0569], ["Si", 0.3343, 0.5009, 0.0565], ["Si", 0.5003, 0.8344, 0.055], ["Si", 0.5007, 0.3332, 0.0561], ["Si", 0.6671, 0.6672, 0.0559], ["Si", 0.8326, 0.9987, 0.056], ["Si", 0.6666, 0.1655, 0.0548], ["Si", 0.8336, 0.5004, 0.0564], ["Si", 0.9994, 0.8329, 0.0567], ["Si", 0.9985, 0.3319, 0.057], ["C", 0.1667, 0.5, 0.0703], ["C", 0.3333, 0.8333, 0.0703], ["C", 0.1667, 1.0, 0.0703], ["C", 0.3333, 0.3333, 0.0703], ["C", 0.5, 0.6667, 0.0703], ["C", 0.5, 0.1667, 0.0703], ["C", 0.6667, 0.5, 0.0703], ["C", 0.8333, 0.8333, 0.0703], ["C", 0.6667, 1.0, 0.0703], ["C", 0.8333, 0.3333, 0.0703], ["C", 0.0, 0.6667, 0.0703], ["C", 0.0, 0.1667, 0.0703], ["Si", 0.1667, 0.5, 0.1127], ["Si", 0.3333, 0.8333, 0.1127], ["Si", 0.1667, 1.0, 0.1127], ["Si", 0.3333, 0.3333, 0.1127], ["Si", 0.5, 0.6667, 0.1127], ["Si", 0.5, 0.1667, 0.1127], ["Si", 0.6667, 0.5, 0.1127], ["Si", 0.8333, 0.8333, 0.1127], ["Si", 0.6667, 1.0, 0.1127], ["Si", 0.8333, 0.3333, 0.1127], ["Si", 0.0, 0.6667, 0.1127], ["Si", 0.0, 0.1667, 0.1127], ["C", 0.1667, 0.6667, 0.1268], ["C", 0.3333, 0.0, 0.1268], ["C", 0.1667, 0.1667, 0.1268], ["C", 0.3333, 0.5, 0.1268], ["C", 0.5, 0.8333, 0.1268], ["C", 0.5, 0.3333, 0.1268], ["C", 0.6667, 0.6667, 0.1268], ["C", 0.8333, 0.0, 0.1268], ["C", 0.6667, 0.1667, 0.1268], ["C", 0.8333, 0.5, 0.1268], ["C", 0.0, 0.8333, 0.1268], ["C", 0.0, 0.3333, 0.1268], ["Si", 0.1667, 0.6667, 0.1691], ["Si", 0.3333, 0.0, 0.1691], ["Si", 0.1667, 0.1667, 0.1691], ["Si", 0.3333, 0.5, 0.1691], ["Si", 0.5, 0.8333, 0.1691], ["Si", 0.5, 0.3333, 0.1691], ["Si", 0.6667, 0.6667, 0.1691], ["Si", 0.8333, 0.0, 0.1691], ["Si", 0.6667, 0.1667, 0.1691], ["Si", 0.8333, 0.5, 0.1691], ["Si", 0.0, 0.8333, 0.1691], ["Si", 0.0, 0.3333, 0.1691], ["C", 1.0, 0.5, 0.183], ["C", 0.1667, 0.8333, 0.183], ["C", 0.0, 0.0, 0.183], ["C", 0.1667, 0.3333, 0.183], ["C", 0.3333, 0.6667, 0.183], ["C", 0.3333, 0.1667, 0.183], ["C", 0.5, 0.5, 0.183], ["C", 0.6667, 0.8333, 0.183], ["C", 0.5, 1.0, 0.183], ["C", 0.6667, 0.3333, 0.183], ["C", 0.8333, 0.6667, 0.183], ["C", 0.8333, 0.1667, 0.183], ["Si", 1.0, 0.5, 0.2254], ["Si", 0.1667, 0.8333, 0.2254], ["Si", 0.0, 0.0, 0.2254], ["Si", 0.1667, 0.3333, 0.2254], ["Si", 0.3333, 0.6667, 0.2254], ["Si", 0.3333, 0.1667, 0.2254], ["Si", 0.5, 0.5, 0.2254], ["Si", 0.6667, 0.8333, 0.2254], ["Si", 0.5, 1.0, 0.2254], ["Si", 0.6667, 0.3333, 0.2254], ["Si", 0.8333, 0.6667, 0.2254], ["Si", 0.8333, 0.1667, 0.2254], ["C", 0.1667, 0.6667, 0.2395], ["C", 0.3333, 0.0, 0.2395], ["C", 0.1667, 0.1667, 0.2395], ["C", 0.3333, 0.5, 0.2395], ["C", 0.5, 0.8333, 0.2395], ["C", 0.5, 0.3333, 0.2395], ["C", 0.6667, 0.6667, 0.2395], ["C", 0.8333, 0.0, 0.2395], ["C", 0.6667, 0.1667, 0.2395], ["C", 0.8333, 0.5, 0.2395], ["C", 0.0, 0.8333, 0.2395], ["C", 0.0, 0.3333, 0.2395], ["H", 0.1667, 0.6667, 0.2635], ["H", 0.3333, 0.0, 0.2635], ["H", 0.1667, 0.1667, 0.2635], ["H", 0.3333, 0.5, 0.2635], ["H", 0.5, 0.8333, 0.2635], ["H", 0.5, 0.3333, 0.2635], ["H", 0.6667, 0.6667, 0.2635], ["H", 0.8333, 0.0, 0.2635], ["H", 0.6667, 0.1667, 0.2635], ["H", 0.8333, 0.5, 0.2635], ["H", 0.0, 0.8333, 0.2635], ["H", 0.0, 0.3333, 0.2635], ["O", 0.3288, 0.7905, 0.7868], ["O", 0.5191, 0.5085, 0.9635], ["O", 0.5301, 0.4806, 0.8343], ["Ta", 0.6643, 0.6616, 0.6728], ["O", 0.1557, 0.6503, 0.7002], ["O", 0.2469, 0.7675, 0.8621], ["O", 0.3118, 0.2958, 0.7453], ["O", 0.3265, 0.16, 0.9646], ["O", 0.3144, 0.6431, 0.6494], ["O", 0.5616, 0.5088, 0.7068], ["O", 0.8473, 0.3421, 0.9041], ["Ta", 0.879, 0.2283, 0.8777], ["O", 0.6711, 0.2013, 0.7011], ["O", 0.9612, 0.5584, 0.8641], ["Ta", 0.3822, 0.0778, 0.9303], ["O", 0.9938, 0.6634, 0.9195], ["Al", 0.5292, 0.1227, 0.7292], ["Al", 0.2424, 0.0976, 0.8425], ["O", 0.3406, 0.0103, 0.8292], ["O", 0.0009, 0.3337, 0.6945], ["O", 0.092, 0.0595, 0.763], ["O", 0.2971, 0.4971, 0.7061], ["Al", 0.4007, 0.9371, 0.8606], ["O", 0.8907, 0.8628, 0.9145], ["Ta", 0.177, 0.5166, 0.6773], ["Ta", 0.8885, 0.9251, 0.8743], ["O", 0.0403, 0.5434, 0.7563], ["O", 0.3608, 0.0521, 0.76], ["O", 0.563, 0.7575, 0.8087], ["Ta", 0.1376, 0.6303, 0.9393], ["O", 0.0086, 0.483, 0.9645], ["O", 0.5483, 0.9141, 0.8499], ["Ta", 0.6767, 0.9691, 0.8171], ["O", 0.3211, 0.5772, 0.8404], ["O", 0.6183, 0.2888, 0.7497], ["Ta", 0.1549, 0.5698, 0.8595], ["O", 0.2221, 0.2031, 0.8145], ["O", 0.8499, 0.0539, 0.7096], ["Ta", 0.1748, 0.2484, 0.779], ["O", 0.7052, 0.5291, 0.9104], ["Al", 0.0948, 0.4704, 0.7851], ["O", 0.5655, 0.9781, 0.734], ["Ta", 0.4338, 0.5025, 0.7347], ["O", 0.7956, 0.2493, 0.8425], ["O", 0.5859, 0.0541, 0.798], ["O", 0.7751, 0.4644, 0.8035], ["Al", 0.3459, 0.0194, 0.6653], ["O", 0.3724, 0.0696, 0.7043], ["O", 0.1899, 0.8621, 0.6512], ["O", 0.7588, 0.9534, 0.7746], ["O", 0.3373, 0.1635, 0.6491], ["O", 0.1879, 0.9634, 0.9212], ["Al", 0.8477, 0.5091, 0.8963], ["O", 0.8662, 0.4993, 0.7001], ["O", 0.8452, 0.0434, 0.845], ["Ta", 0.0037, 0.6377, 0.7267], ["O", 0.9847, 0.0193, 0.6504], ["O", 0.6782, 0.3639, 0.9638], ["O", 0.7313, 0.764, 0.8575], ["O", 0.1785, 0.5671, 0.9043], ["Ta", 0.5277, 0.3885, 0.8811], ["Al", 0.8414, 0.4325, 0.8362], ["Ta", 0.5191, 0.6289, 0.8484], ["O", 0.691, 0.3416, 0.6486], ["O", 0.8537, 0.0594, 0.9022], ["O", 0.9919, 0.9745, 0.9633], ["O", 0.4818, 0.2753, 0.9168], ["O", 0.4901, 0.006, 0.6499], ["O", 0.4702, 0.0088, 0.9605], ["Al", 0.4128, 0.691, 0.7828], ["O", 0.6898, 0.8534, 0.9616], ["Al", 0.0115, 0.8316, 0.9387], ["Al", 0.8452, 0.9879, 0.9423], ["O", 0.0457, 0.5005, 0.8201], ["O", 0.7141, 0.781, 0.7072], ["Ta", 0.6924, 0.9112, 0.7357], ["O", 0.8643, 0.1458, 0.9621], ["O", 0.8178, 0.6661, 0.6511], ["O", 0.3618, 0.2302, 0.8659], ["O", 0.0669, 0.9784, 0.8575], ["Al", 0.3927, 0.9728, 0.7929], ["Ta", 0.694, 0.4657, 0.7679], ["O", 0.5432, 0.5029, 0.7711], ["O", 0.1518, 0.3293, 0.6513], ["Ta", 0.2119, 0.0465, 0.7321], ["O", 0.5065, 0.7071, 0.7474], ["O", 0.0205, 0.2802, 0.7811], ["O", 0.005, 0.4899, 0.6497], ["O", 0.4835, 0.5449, 0.8869], ["O", 0.0956, 0.8498, 0.7261], ["O", 0.8414, 0.1785, 0.651], ["O", 0.2777, 0.5002, 0.777], ["O", 0.3065, 0.6698, 0.9627], ["O", 0.0688, 0.3475, 0.8693], ["Ta", 0.8124, 0.3262, 0.6773], ["Ta", 0.9972, 0.1496, 0.6808], ["O", 0.136, 0.7971, 0.9648], ["O", 0.6578, 0.8088, 0.6499], ["O", 0.6974, 0.4082, 0.8635], ["O", 0.1362, 0.1266, 0.7022], ["O", 0.5086, 0.5153, 0.6495], ["Al", 0.6713, 0.5117, 0.9482], ["O", 0.8384, 0.6284, 0.7475], ["O", 0.835, 0.671, 0.9639], ["O", 0.4439, 0.0207, 0.8951]]}, "definitions": "The barrier for holes is the channel's valence edge less the insulator's, and that for electrons is the insulator's conduction edge less the channel's. By our own rule, the glass's valence edge passes over one filled level for every 20 anions, which in oxides usually puts it 0.2 to 0.7 eV under the highest, and with nitrogen can put it further. Its conduction edge passes over up to as many empty levels that are spread over fewer than ten atoms.", "notes_on_the_results": {"known_limit": "Against 12 measured cases on GaN and SiC, ten of this method's conduction edges were within about 0.8 eV, as often high as low. MgO's was about 3 eV too low, and that of an oxide of Al and Ti 1.5 eV too high. So a change in the barrier for electrons between insulators was no better than predicting none. "}, "run_times": ["r²SCAN and HSE06 on the channel's crystal (8 atoms): 8 s on 16 vCPUs (Intel Xeon).", "melt, quench and vibrations of the glass with PET-MAD, 6 runs (105 atoms): 1,544 to 1,998 s each on 4 vCPUs (AMD EPYC, Intel Xeon).", "r²SCAN relaxation of the glass in the DFT code, 6 runs (105 atoms): 143 to 488 s each on 16 vCPUs (AMD EPYC).", "levels of the glass in the DFT code, once with HSE06 and twice with dielectric-dependent PBE0, 6 runs (105 atoms): 181 to 343 s each on 16 vCPUs (AMD EPYC).", "melt and quench of the insulator on the channel with PET-MAD, 10 runs (273 atoms): 668 to 1,260 s each on 16 vCPUs (AMD EPYC, Intel Xeon).", "r²SCAN relaxation of the stack in the DFT code, 10 runs (369 atoms): 158 to 408 s each on 16 vCPUs (AMD EPYC, Intel Xeon)."]}